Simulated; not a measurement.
{"formula": "Ta6NbW5", "space_group": "Immm", "property": "plasma frequency and Fermi velocity", "method": {"name": "r²SCAN", "program": "The DFT code and BoltzTraP2 26.3.1", "known_error": "In our tests on 28 metals, its plasma frequencies missed the measured ones by 13% in the median and were mostly too high, most of all in the magnets Fe and FeSn, at 1.7 and 2.6 times the measured."}, "notes": ["BoltzTraP2 interpolated the bands from 3306 irreducible k-points. The sums over the Fermi surface are at 300 K, without spin–orbit coupling. The plasma frequency is Drude's, unscreened. All electrons are taken to have one mean free path λ, which isn't calculated. Correlations that make electrons heavier are left out."], "structure": {"cell": {"a": 4.573, "b": 6.481, "c": 13.745}, "sites": [["Ta", "4g", 0, 0.2535, 0], ["Ta", "8l", 0, 0.2483, 0.3319], ["Nb", "2b", 0, 0.5, 0.5], ["W", "2c", 0.5, 0.5, 0], ["W", "4i", 0, 0, 0.1663], ["W", "4j", 0.5, 0, 0.3329]], "relaxed_in": "r²SCAN", "starting_structure": "a calculated one from the Alexandria database"}, "values": {"plasma_frequency_eV": 6.9, "rms_fermi_velocity_1e5_m_per_s": 6.05, "resistivity_times_mean_free_path_1e-16_ohm_m2": 6.86, "lowest_plasma_frequency_eV": 6.45, "highest_plasma_frequency_eV": 7.7, "resistivity_times_mean_free_path_along_best_axis_1e-16_ohm_m2": 5.59, "resistivity_times_mean_free_path_along_worst_axis_1e-16_ohm_m2": 8.01}, "ground_state": {"method": "r²SCAN", "program": "dft", "energy_above_hull_meV_per_atom": 13, "magnetic_order": "none"}, "notes_on_the_results": {"notes": ["The plasma frequency is 7.70 eV along b, 6.48 along c and 6.45 along a, with a root mean square of 6.90. On their own k-mesh, these sums have 0.85 states per eV and atom at the Fermi level.", "The resistivity times λ is 5.59 × 10⁻¹⁶ Ω m² along b, 7.48 along c and 8.01 along a, with a harmonic mean of 6.86."]}, "run_times": {"this_property": ["r²SCAN single point with band energies, 12 runs (12 atoms, 240 k-points): from 10 s (bands at 66 k-points) to 42 s (bands at 1,102 k-points) on 16 vCPUs (AMD EPYC), summing to 5.3 min.", "BoltzTraP2, band interpolation and Boltzmann transport, 4 runs (12 atoms, 14 bands): from 10 s (188 irreducible k-points) to 19 s (1,178 irreducible k-points) on 4 vCPUs (AMD EPYC), summing to 54 s.", "BoltzTraP2, band interpolation and Boltzmann transport (12 atoms, 14 bands, 3,306 irreducible k-points): 49 s on 32 vCPUs (AMD EPYC).", "Together these used 1.9 vCPU-hours."]}}